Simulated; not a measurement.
{"formula": "Mg2CrGa3", "space_group": "Cmcm", "property": "plasma frequency and Fermi velocity", "method": {"name": "r²SCAN", "program": "The DFT code and BoltzTraP2 26.3.1", "known_error": "In our tests on 28 metals, its plasma frequencies missed the measured ones by 13% in the median and were mostly too high, most of all in the magnets Fe and FeSn, at 1.7 and 2.6 times the measured."}, "notes": ["BoltzTraP2 interpolated the bands from 11160 irreducible k-points. The sums over the Fermi surface are at 300 K, without spin–orbit coupling. The plasma frequency is Drude's, unscreened. All electrons are taken to have one mean free path λ, which isn't calculated. Correlations that make electrons heavier are left out.", "These are the figures of the magnetic order that is given, and can change much with that order.", "The remaining notes are on the crystal's structure and ground state.", "r²SCAN can give a metal moments that are too large, or that the real one lacks, and can choose the wrong order."], "values": {"plasma_frequency_eV": 3.54, "rms_fermi_velocity_1e5_m_per_s": 5.67, "resistivity_times_mean_free_path_1e-16_ohm_m2": 23.7, "lowest_plasma_frequency_eV": 1.59, "highest_plasma_frequency_eV": 4.73, "resistivity_times_mean_free_path_along_best_axis_1e-16_ohm_m2": 14.3, "resistivity_times_mean_free_path_along_worst_axis_1e-16_ohm_m2": 96.6}, "structure": {"cell": {"a": 5.483, "b": 8.761, "c": 8.594}, "sites": [["Mg", "8f", 0, 0.3253, 0.0674], ["Cr", "4c", 0, 0.8391, 0.25], ["Ga", "4a", 0, 0, 0], ["Ga", "8g", 0.2357, 0.5863, 0.25]], "relaxed_in": "r²SCAN", "starting_structure": "a calculated one, made by putting other elements into a structure from the Materials Project or the Crystallography Open Database and relaxing it with the learned potential PET-OMat"}, "ground_state": {"method": "r²SCAN", "program": "dft", "energy_above_hull_meV_per_atom": 0, "magnetic_order": "antiferromagnetic"}, "notes_on_the_results": {"notes": ["The plasma frequency is 4.73 eV along a, 3.57 along c and 1.59 along b, with a root mean square of 3.54. On their own k-mesh, these sums have 0.26 states per eV and atom at the Fermi level.", "The resistivity times λ is 14.3 × 10⁻¹⁶ Ω m² along a, 21.5 along c and 96.6 along b, with a harmonic mean of 23.7."]}, "run_times": {"this_property": ["r²SCAN single point with band energies, 38 runs (24 atoms, 224 k-points, spin-polarised): from 29 s (bands at 48 k-points) to 2.7 min (bands at 620 k-points) on 16 vCPUs (AMD EPYC), summing to 86 min.", "BoltzTraP2, band interpolation and Boltzmann transport, 5 runs (24 atoms, 16 bands): from 4 s (48 irreducible k-points) to 16 s (1,536 irreducible k-points) on 4 vCPUs, summing to 37 s.", "BoltzTraP2, band interpolation and Boltzmann transport, 2 runs (24 atoms, 16 bands): 78 s (4,114 irreducible k-points) and 8.9 min (11,160 irreducible k-points) on 32 vCPUs (AMD EPYC).", "Together these used 28 vCPU-hours."]}}